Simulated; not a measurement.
{"formula": "UTeO6", "space_group": "P2_1/c", "property": "spin–orbit splittings at the band edges", "method": {"name": "r²SCAN with spin–orbit coupling", "program": "dft", "known_error": "In our tests on 11 semiconductors with no atom heavier than tellurium, r²SCAN's split-off energies were typically 5% under the measured ones (in Carrier and Wei, arXiv:cond-mat/0403409), while its gaps are usually too narrow, and its spin splittings have had only one test against measurement (Sakano et al., arXiv:1205.3005)."}, "notes": ["The bands, and so the gap, were made self-consistent with spin–orbit coupling, with no atom moved.", "The crystal has an inversion, which with time reversal keeps every level twofold, so no band's spins are split.", "Coordinates of k are in the reciprocal axes of the conventional cell.", "The remaining notes are on the crystal's structure and ground state.", "Where empty 5f levels set the gap, that in r²SCAN can be far narrower than a hybrid functional's, and we haven't tested it against measurement.", "With spin–orbit coupling a gap in r²SCAN is usually too narrow, so it needn't be nearer the real one than the gap without."], "values": {"r²SCAN_gap_without_the_coupling_eV": 1.98, "r²SCAN_gap_with_the_coupling_eV": 1.73, "valence_top_at": "zone-boundary point k = (0.5, 0, 0)", "conduction_bottom_at": "Γ", "valence_spin_splitting_meV": 0, "valence_spin_splitting_coefficient_α_eV_Å": 0, "conduction_spin_splitting_meV": 0, "conduction_spin_splitting_coefficient_α_eV_Å": 0}, "structure": {"cell": {"a": 5.434, "b": 5.569, "c": 9.481, "beta": 124.93}, "sites": [["U", "2a", 0, 0, 0], ["Te", "2d", 0.5, 0, 0.5], ["O", "4e", 0.1803, 0.0108, 0.2601], ["O", "4e", 0.2626, 0.7047, 0.0401], ["O", "4e", 0.3374, 0.2244, 0.0395]], "relaxed_in": "r²SCAN", "starting_structure": "a guess, made by putting other elements into another crystal's structure, and relaxing or resizing it with learned potentials"}, "ground_state": {"method": "r²SCAN", "program": "dft", "energy_above_hull_meV_per_atom": 0, "magnetic_order": "none"}, "notes_on_the_results": {"notes": ["Without the coupling, the valence edge at the zone-boundary point k = (0.5, 0, 0) has three levels within 461 meV. With it, the second pair of levels there lies 164 meV lower than the first, and the third 617 meV lower. The closest fit to one threefold level has a split-off energy of 362 meV. That doesn't count as a value, since levels so far apart may be unrelated, and fit by chance.", "Without the coupling, the conduction edge isn't a threefold level that lies clear of the other bands, so it gets no split-off energy."]}, "run_times": {"this_property": ["r²SCAN+SOC single point with band energies (16 atoms, 36 k-points, with a search for the band edges over many further k-points): 12 s on 16 vCPUs (AMD EPYC)."]}}